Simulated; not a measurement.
{"formula": "Be4B", "space_group": "P4/nmm", "property": "relaxed structure and ground state", "method": {"name": "r²SCAN0", "program": "dft", "in_general": "The crystal is relaxed with density functional theory in a plane-wave PAW code, using r²SCAN0, a hybrid of r²SCAN with a quarter of exact exchange, with spin. DFT starts from a learned potential's guess (PET-MAD or PET-OMat) where that lies near the starting structure, and from the starting structure too where the guess goes far. A few collinear magnetic orders are tried wherever a moment survives, and the relaxation keeps the starting symmetry unless such an order lowers it. All this is at 0 K, for perfectly ordered crystals, without zero-point energy, spin–orbit coupling, a Hubbard U or long-range dispersion forces. Here r²SCAN relaxes each crystal first and searches its magnetic orders. r²SCAN0 then relaxes it again on a coarser k-mesh, and its energy is corrected to the usual mesh by the change that r²SCAN shows between the two. In HSE06, where we tested it, that leaves an error of about 2 meV per atom in an insulator, and up to 20 in a metal. Where both functionals give a crystal no moments and a gap of over 0.15 eV, and r²SCAN shows that the coarser mesh displaces its structure, that is corrected in the same way."}, "notes": ["r²SCAN0 began from r²SCAN's result, and ran on a coarser k-mesh. Its energy is corrected to the usual mesh by the change that r²SCAN shows between the two, which in a metal leaves it uncertain by 5 to 20 meV per atom."], "structure": {"origin_choice": 2, "cell": {"a": 3.339, "c": 7.011}, "sites": [["Be", "2a", 0.75, 0.25, 0], ["Be", "2c", 0.25, 0.25, 0.4787], ["Be", "4f", 0.75, 0.25, 0.3035], ["B", "2c", 0.25, 0.25, 0.1695]], "relaxed_in": "r²SCAN0", "starting_structure": "a measured one from the Crystallography Open Database", "before_relaxation": {"space_group": "P4/nmm", "origin_choice": 2, "cell": {"a": 3.369, "c": 7.05}, "sites": [["Be", "2a", 0.75, 0.25, 0], ["Be", "2c", 0.25, 0.25, 0.481], ["Be", "4f", 0.75, 0.25, 0.304], ["B", "2c", 0.25, 0.25, 0.169]]}}, "values": {"volume_Å3_per_atom": 7.82, "density_g_per_cm3": 1.99, "formation_energy_eV_per_atom": -0.008, "band_gap_eV": 0.0, "magnetic_order": "none"}, "measured": ["Measured at an unlisted temperature: a = 3.369 Å and c = 7.050 Å (Becher and Schäfer, Zeitschrift für anorganische und allgemeine Chemie, 1962; COD 1511458). The relaxed volume is 2.3% smaller. In the measured cell, the relaxed fractional coordinates put every atom within 0.02 Å of its measured place."], "notes_on_the_results": {"notes": ["Relaxed Be₄B: space group P4/nmm, 10 atoms in the primitive cell, 7.82 Å³ per atom, 1.99 g/cm³", "Neighbours: Be1 has 4 B at 2.05 Å and 6 Be (2 at 2.13 and 4 at 2.36 Å) [BeB₄ tetrahedron]. Be2 has 12 Be (4 at 2.07, 4 at 2.26 and 4 at 2.38 Å) and 1 B at 2.17 Å. Be3 has 2 B at 1.92 Å and 9 Be at 2.07 to 2.36 Å. B has 9 Be (4 at 1.92, 4 at 2.05 and 1 at 2.17 Å).", "Formation energy: −0.008 eV per atom, from hcp Be (space group P6_3/mmc) and α-rhombohedral B (space group R-3m).", "Magnetism: no moments.", "r²SCAN had relaxed the crystal to 7.85 Å³ per atom.", "Band gap (r²SCAN0): none, so it is a metal."]}, "run_times": {"this_calculation": ["r²SCAN single point, 6 runs (10 atoms): from 4 s (144 k-points) to 22 s (128 k-points, spin-polarised) on 4 vCPUs (Intel Xeon), summing to 63 s.", "r²SCAN relaxation (10 atoms, 486 k-points, 5 steps): 5 s on 4 vCPUs (Intel Xeon).", "r²SCAN relaxation (10 atoms, 1,152 k-points, 6 steps): 12 s on 16 vCPUs (Intel Xeon).", "r²SCAN0 relaxation (10 atoms, 144 k-points, 5 steps): 43 s on 16 vCPUs (Intel Xeon).", "Together these used 19 vCPU-minutes."]}}